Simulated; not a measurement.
{"formula": "Hf3Zn2Ga4", "space_group": "C2/m", "property": "electric field gradients and quadrupole couplings", "method": {"name": "r²SCAN", "program": "dft", "known_error": "In our tests on 74 crystals, 83 quadrupole couplings of various elements lay typically 10% from the measured ones, and within 25% four times in five, though small ones can be far off."}, "notes": ["The gradients are for atoms at rest. Vzz is the tensor's principal value of largest size. A coupling is the size of eQVzz/h, for the isotope's tabulated quadrupole moment Q (Stone, IAEA, INDC(NDS)-0833, 2021). A site's number counts its element's sites in the structure's order.", "Spin–orbit coupling is left out, which can move the gradients at and beside Hf. In our tests it moved some heavy elements' by next to nothing, and Bi's in Bi₂Se₃ by over half."], "caution": "Some of these results are doubtful; see the notes after them.", "values": {"sites": {"Hf1": {"Vzz_1e21_V_per_m2": -23.2, "asymmetry": 0.08, "isotope": "177Hf", "quadrupole_coupling_size_MHz": 1893, "highest_NQR_line_MHz": 405}, "Hf2": {"Vzz_1e21_V_per_m2": -23.0, "asymmetry": 0.04, "isotope": "177Hf", "quadrupole_coupling_size_MHz": 1877, "highest_NQR_line_MHz": 402}, "Zn": {"Vzz_1e21_V_per_m2": 3.02, "asymmetry": 0.11, "isotope": "67Zn", "quadrupole_coupling_size_MHz": 8.92, "highest_NQR_line_MHz": 2.67}, "Ga1": {"Vzz_1e21_V_per_m2": 3.48, "asymmetry": 0.78, "Vzz_axis": "at 85° to its shortest bond (to Zn)", "isotope": "69Ga", "quadrupole_coupling_size_MHz": 14.4, "highest_NQR_line_MHz": 7.9}, "Ga2": {"Vzz_1e21_V_per_m2": 2.26, "asymmetry": 0.99, "isotope": "69Ga", "quadrupole_coupling_size_MHz": 9.33, "highest_NQR_line_MHz": 5.37}}}, "structure": {"cell": {"a": 9.768, "b": 4.248, "c": 8.016, "beta": 115.46}, "sites": [["Hf", "2a", 0, 0, 0], ["Hf", "4i", 0.3374, 0, 0.3296], ["Zn", "4i", 0.3826, 0, 0.7155], ["Ga", "4i", 0.0651, 0, 0.3954], ["Ga", "4i", 0.2855, 0, 0.9483]], "relaxed_in": "r²SCAN", "starting_structure": "a calculated one from the Alexandria database"}, "ground_state": {"method": "r²SCAN", "program": "dft", "energy_above_hull_meV_per_atom": 48, "magnetic_order": "none"}, "notes_on_the_results": {"notes": ["By Löwdin's projections, Ga1's p orbital along the axis of Vzz holds 0.89 electrons, and the two across it 0.94 each on average; Ga2's p orbital along the axis of Vzz holds 0.88 electrons, and the two across it 0.86 each on average. These counts move charge from anions to cations, so they compare only between sites with like neighbours, and to about 0.03 electron. In our tests an imbalance of under 0.2 electron followed the gradient poorly.", "At Hf1, Hf2 and Zn, a coarser mesh of k-points may change the gradient by up to a quarter, or by 0.04 × 10²¹ V/m² where it is small.", "Where the asymmetry is near 1, Vzz's sign and axis say little."]}, "run_times": {"this_property": ["r²SCAN single point with electric field gradients, 2 runs (9 atoms): 62 s (1,323 k-points) and 83 s (2,916 k-points) on 16 vCPUs (Intel Xeon).", "r²SCAN single point (9 atoms, 576 k-points): 37 s on 16 vCPUs (Intel Xeon).", "Together these used 49 vCPU-minutes."]}}